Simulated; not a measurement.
{"film": "amorphous In–Nb oxide (In:Nb = 5:1)", "defect": "one added H", "series": "Added H atoms in amorphous In–Nb oxide (In:Nb = 5:1), from site to site", "method": "Plane-wave PAW DFT in our DFT code, at the one k-point (¼, ¼, ¼) and at the film's own fixed lattice. r²SCAN found the structures, with the middle of a smooth cutoff at 330 eV in the searches and then at 540 eV. HSE06, DD-PBE0 and HISS are single points at those structures, at 510 eV. DD-PBE0 has 1/ε∞ = 0.242 of exact exchange, by the film's calculated ε∞, and HISS is a double range-separated hybrid. An even number of electrons was relaxed without spin, and then tested for a lower magnetic state in r²SCAN, but in the hybrids' single points only at saddles with a narrow gap, and where Nb has about a fifth or more of r²SCAN's highest filled level. \"HSE06, relaxed\" is no single point, but has each structure converged again in HSE06. At each charge DFT relaxed starting structures about the site, and for a full shell that stayed there a learned potential proposed more. The lowest form at the site was taken, which needn't be the lowest in the cell. Where hops were searched, it then settled, step by step, into any lower minimum that it reaches with its electrons kept, either over less than 0.2 eV or, if that minimum is no hop away, by a way no higher than its lowest hop. Values are for the settled form unless they say otherwise. No search was made for single electrons on one or two Nb ions, which r²SCAN may not hold. H was searched throughout one sphere, of radius 3.5 Å about an O, so its forms lie at different places. At +1 it's a hydroxyl. At −1 it was searched as H⁻ on metal, and separately as a hydroxyl beside two electrons that metals trap within 4.2 Å of the H, and a level takes the lower of those in each method unless it says otherwise. That second search mostly began by drawing two metals together as the O between them made way, or by making room for a lone pair on any Sn, Sb or Ge. It had no learned potential, hops or settling, so how fast its form arises is unknown, and charge 0 wasn't started from it. A formation energy has the Fermi level at the conduction edge, counts O from ½O₂ and H from ½H₂ at rest, and has Kumagai and Oba's correction for a charge's images. A level (q/q′) is the Fermi level at which those charges tie. Levels are counted from the same method's conduction edge in the perfect cell, with its atoms at rest, so a negative one is in the gap and a positive one in the band. That edge is at Γ, from a 2×2×2 mesh. Electrons that spread over more than a quarter of the atoms are the band's, and give no value. Atoms' shares and charges, lengths and harmonic wavenumbers are r²SCAN's. A free energy adds the ideal gas and three modes for each atom that comes or goes, and no other change in the film's vibrations or edges. To see whether the glass itself had relaxed, each full shell's form was undone, with any missing O put back in the best of up to 25 holes. A form one hop away wasn't, and may include such a gain. It's the end of one of the lowest few hops, and others may end lower. A metal counts as bonded to O and to H within 2.65 and 2.45 Å for In and 2.65 and 2.35 Å for Nb. A bond to O is broken or made if it passes that by 0.15 Å on both sides. Coordinates are in Å from the O, the vacant site, the H or the middle of two H.", "film's_making": "The film is modelled by 6 cubic and periodic cells of 160 atoms, with no surface and no hydrogen of their own. They're fully oxidised (In at +3, Nb at +5), so no cation dopes them, and they have no carriers. A learned potential cooled each from a melt, at 30 K/ps from 1,900 to 700 K, at no pressure. Its cations began mixed at random, and cells so small can't show whether they would separate. r²SCAN relaxed the cells to zero pressure, though a cube keeps a shear stress, mostly of 1 to 2 GPa, and aged them: it put a vacancy (neutral, and +2) or a proton at each O, or a hydride beside each metal atom, relaxed, undid that and relaxed again, and kept forms that were over 0.04 eV lower with no O–O or metal–metal bond. A wider search can still find lower ones. A sputtered or ALD film isn't made so, and its structure may differ.", "known_errors": "A random sample of defects was repeated, across some tens of amorphous oxides of In or Sn with various other cations. At the same structures, 34 r²SCAN levels differed in VASP by 0.03 eV, and 70 formation energies by 0.05 (root mean squares; 2 and 4% of the gap). From each method's conduction edge, 136 levels lay on average 0.53 eV higher in r²SCAN than in the RPA with G₀W₀'s edge, and 0.38 higher in HSE06 (20 and 14% of G₀W₀'s gap). DD-PBE0's and HISS's differed from the RPA's by 2 and 4% of it (root mean squares), though their gaps are 19 and 23% wider. None of those was a one-electron level, or that of a hydroxyl's own search. At 16 sites in ten oxides with other cations than In, Ga and Zn, about 50% more starts were added to r²SCAN's search for a hydroxyl at −1. Fourteen kept their energy within 0.05 eV. One came out 0.09 eV higher, and one 0.74 lower, which lowers its level by about a third of r²SCAN's gap. The following tests are of the same methods in amorphous In–Ga–Zn oxides. At 34 sites r²SCAN's search was repeated with twice the effort and another seed. Of their 60 forms, 49 kept their energy within 0.05 eV. Seven came out lower, by up to 0.4 eV (about 30% of r²SCAN's gap), and four higher, by up to 0.75. Forms in five compositions were relaxed again in cells eight times as large, in r²SCAN at the lower cutoff and with no new search. Some bare vacancies then gave their electrons to the band, and fell by 0.4 to 1.5 eV (30% of r²SCAN's gap or more), so the small cell can hold forms that a film wouldn't. They were all three neutral ones whose filled level lay within 0.3 eV of the conduction edge, three of 13 from there to 0.7, and seven of nine at +1 within 0.6, but none of 13 deeper forms. With electrons kept at the defect, 39 levels moved by 0.05 eV (root mean square; 4% of that gap), and 81 formation energies by 0.06, but 20 others, in which more than five atoms move over 0.5 Å, by 0.18 (15%). Those tests were made before the hydroxyl was searched at −1. With about twice the starts its energy stayed within 0.05 eV at 17 of 24 sites, fell at six, by up to 0.3 eV (about 25% of r²SCAN's gap), and rose at one, by 0.4. A site then also starts from the whole cell's other minima, which lowered about one in eight, by a median of 0.3 eV and up to 1.2. Others may be missed by as much. In cells eight times as large, 20 forms with two electrons trapped beside one H were relaxed again too. Five of the nine whose filled level lay over r²SCAN's conduction edge or within 0.3 eV of it gave them to the band, but none of 11 deeper ones. With their electrons kept, their levels moved by 0.05 eV (root mean square; 3% of r²SCAN's gap). With the hydroxyl, 13 r²SCAN levels differed in VASP by 0.02 eV (2% of the gap), and 11 lay on average 0.57 eV over the RPA's, HSE06's 0.36 over, DD-PBE0's 0.04 under and HISS's 0.06 over (19, 12, 1 and 2% of G₀W₀'s gap). The correction for images puts its whole charge at the H, which by a model of two point charges lowers its level by about 0.02 eV.", "lab_check": "Nothing that this method gives for defects in this film has been checked against measurements. Against six measured amorphous oxides with Sn or Mg, HSE06's gaps were on average 31% too narrow, and HISS's and DD-PBE0's 12 and 15% off (root mean squares). What follows is of the same method in oxides of In, Ga and Zn alone. We found no measured thermodynamic level or formation energy of this defect in an amorphous film, so those and their trends with composition are unchecked. r²SCAN and HSE06 make H a shallow donor in crystalline ZnO, In₂O₃ and β-Ga₂O₃, as H or muonium is observed to be, while DD-PBE0 and HISS put its (+1/−1) level 0.3 eV under β-Ga₂O₃'s conduction edge. In dense amorphous InGaZnO₄ each method makes the lowest H⁺ stabler than the lowest H⁻ up to the conduction edge, in all eight cells, and in HSE06 no neutral atom was stable at any of 58 sites, as measured carriers and muons imply. A hydroxyl beside two trapped electrons, which was searched after that check, is stabler than the cell's lowest H⁺ at the edge in one of them in DD-PBE0 and HISS, and in none in r²SCAN or HSE06. With no bar set, H⁻'s filled level there (at the 50 or so sites where it stood out from the valence band) was on average 27% shallower in HSE06 than a measured state that grows with H but may be OH's, and 3 to 6% deeper in HISS and DD-PBE0. Five of hydrogen's harmonic wavenumbers in crystalline ZnO and In₂O₃ were 5.3% from measured ones in r²SCAN (root mean square, with the stretches' anharmonicity taken out), which just misses our bar of 5%. HSE06's gap of amorphous InGaZnO₄ is 21% under measured ones, and DD-PBE0's and HISS's are 8 to 9% over.", "cell": {"atoms": "In50 Nb10 O100", "side_Å": 12.79, "film's_density_g/cm³": 6.45}, "site": "cell 5, site 90, an O that was chosen at random, apart from its cell's others", "cell's_gap_eV": {"r²SCAN": 1.86, "HSE06": 2.85, "DD-PBE0": 3.49, "HISS": 3.79, "HSE06, relaxed": 2.92}, "calculated_static_permittivity_in_the_correction": 19.2, "charges": [{"charge": "+1", "starting_structures": "53, of which 11 went to another place or bonding", "hydrogen_is": "a hydroxyl", "hydrogen": [{"nearest_O_Å": 0.989, "next_O_Å": 1.77, "between_those_O_Å": 2.73, "nearest_O's_metals": "In at 2.16 Å (6 O), In at 2.25 Å (6 O), In at 2.30 Å (6 O)", "Bader_charge_e": 0.62}], "from_the_chosen_site_Å": 2.86, "film's_change": {"furthest_move": "O by 0.31 Å"}, "atoms_within_3.5_Å_xyz": "H 0.00 0.00 0.00; O -0.24 0.96 0.10; O 0.12 -1.65 -0.64; O 2.24 0.31 0.62; In 0.14 1.54 -2.04; In 0.69 1.48 1.98; In -2.53 0.92 0.24; O -2.45 -0.93 1.15; O -1.98 1.02 -1.88; In -1.51 -2.68 0.08; Nb 1.16 -1.87 -2.20; O 1.68 -0.04 -2.65; Nb 2.96 -1.38 0.77; O -0.71 0.57 3.25", "H's_wavenumbers_cm⁻¹": [3276, 1120, 941], "formation_energy_eV": {"r²SCAN": -0.9, "HSE06": -0.73, "DD-PBE0": -0.44, "HISS": -0.39, "HSE06, relaxed": -0.71}, "of_which_the_images'_correction_in_r²SCAN_eV": 0.08, "to_add_for_a_free_energy_eV": {"for its H, against 0.05 bar of H₂": {"100 °C": 0.45, "250 °C": 0.57}}}, {"charge": "0", "searched_without": "any start from the hydroxyl beside trapped electrons, which with one electron may be a form too, and the lowest", "starting_structures": "2, of which 2 gave electrons to the conduction band", "no_form": "r²SCAN found none here, and the hybrids weren't tried."}, {"charge": "−1", "searched_as": "H⁻ on metal", "starting_structures": "45, of which 6 went to another place or bonding and 6 gave electrons to the conduction band", "hydrogen_is": "H on metal", "hydrogen": [{"nearest_O_Å": 2.509, "its_metals": "In at 1.75 Å (4 O), In at 2.14 Å (6 O)", "Bader_charge_e": -0.41}], "from_the_chosen_site_Å": 2.92, "film's_change": {"furthest_move": "In by 1.67 Å", "move_over_0.5_Å": "1 In and 3 O", "bonds_broken": "4 In–O and 1 Nb–O", "bonds_made": "4 In–O"}, "atoms_within_3.5_Å_xyz": "H 0.00 0.00 0.00; In -0.77 -1.28 -0.91; In 0.38 2.10 -0.21; O -1.03 1.76 1.46; O 0.54 -1.04 2.22; O 1.46 -2.07 -0.70; O 1.99 0.88 -1.61; O -2.59 -0.04 -0.82; O 1.73 1.64 1.35; O -0.62 1.92 -1.99; O -0.15 -1.05 -2.88; In 0.37 1.11 2.84; In -2.76 0.72 1.17; Nb 2.69 -0.77 -1.46; O -2.19 -2.60 -0.23", "H's_wavenumbers_cm⁻¹": [1733, 800, 648], "highest_filled_Kohn–Sham_level_with_over_8%_on_H,_where_near_or_over_the_valence_edge_eV": {"r²SCAN": -1.61, "HSE06": -2.43, "DD-PBE0": -3.07, "HISS": -3.23, "HSE06, relaxed": -2.45}, "formation_energy_eV": {"r²SCAN": 1.02, "HSE06": 0.82, "DD-PBE0": 0.53, "HISS": 0.43, "HSE06, relaxed": 0.8}, "of_which_the_images'_correction_in_r²SCAN_eV": 0.07, "to_add_for_a_free_energy_eV": {"for its H, against 0.05 bar of H₂": {"100 °C": 0.31}}}, {"charge": "−1", "searched_as": "a hydroxyl beside two trapped electrons", "starting_structures": "94, of which 46 gave electrons to the conduction band, 18 went to another place or bonding and 5 trapped their charge elsewhere in the film", "hydrogen_is": "a hydroxyl", "hydrogen": [{"nearest_O_Å": 0.971, "next_O_Å": 1.82, "between_those_O_Å": 2.72, "nearest_O's_metals": "Nb at 2.04 Å (6 O), In at 2.19 Å (5 O)", "Bader_charge_e": 0.61}], "trapped_electrons": {"of_the_highest_filled_level": "In with 3 O has 25% (and gains 0.76 e), In with 5 O has 12% (and gains 0.31 e)", "closest_of_those_metals": "In–In at 2.71 Å, against 3.43 in the perfect film"}, "from_the_chosen_site_Å": 3.37, "film's_change": {"furthest_move": "O by 2.86 Å", "move_over_0.5_Å": "3 O and 1 In", "bonds_broken": "4 In–O", "bonds_made": "1 In–O and 1 Nb–O"}, "atoms_within_3.5_Å_xyz": "H 0.00 0.00 0.00; O 0.35 0.48 -0.76; O 0.06 -0.48 1.76; O 1.38 -1.76 -1.00; O -1.50 1.98 0.88; Nb 2.07 -0.13 -1.68; In 0.03 2.65 -0.57; In 1.88 -1.50 1.33; O 1.32 2.41 1.07; O 2.95 -0.03 0.30; In -0.14 1.75 2.41; Nb -1.35 -1.36 2.70; O -2.51 -2.15 -0.59; O -0.70 -0.30 -3.29; O 1.75 1.67 -2.38; O -3.14 0.53 -1.37", "H's_wavenumbers_cm⁻¹": [3579, 999, 675], "trapped_electrons'_Kohn–Sham_level_eV": {"r²SCAN": -0.63, "HSE06": -1.15, "DD-PBE0": -1.77, "HISS": -1.63, "HSE06, relaxed": -1.25}, "formation_energy_eV": {"r²SCAN": 0.76, "HSE06": 0.6, "DD-PBE0": 0.31, "HISS": 0.38, "HSE06, relaxed": 0.57}, "of_which_the_images'_correction_in_r²SCAN_eV": 0.07, "to_add_for_a_free_energy_eV": {"for its H, against 0.05 bar of H₂": {"100 °C": 0.44}}, "relaxed_at_+1,_in_r²SCAN_at_the_lower_cutoff": {"over_the_form_given_at_+1_eV": 0.0, "film's_furthest_atom_from_its_first_place_Å": 0.31}}], "level_(+1/−1)_from_the_conduction_edge_eV": {"r²SCAN": 0.83, "HSE06": 0.67, "DD-PBE0": 0.37, "HISS": 0.38, "HSE06, relaxed": 0.64}, "that_level_with_each_form_at_−1_eV": {"searched as H⁻ on metal": {"r²SCAN": 0.96, "HSE06": 0.78, "DD-PBE0": 0.48, "HISS": 0.41, "HSE06, relaxed": 0.76}, "searched as a hydroxyl beside two trapped electrons": {"r²SCAN": 0.83, "HSE06": 0.67, "DD-PBE0": 0.37, "HISS": 0.38, "HSE06, relaxed": 0.64}}, "stable_charge_at_the_conduction_edge,_before_any_hop": {"r²SCAN": "+1", "HSE06": "+1", "DD-PBE0": "+1", "HISS": "+1", "HSE06, relaxed": "+1"}, "those_methods_agree_on_it": true, "notes": ["In the first form at −1, the film doesn't go back once the defect is undone, but in r²SCAN stays 0.17 eV over where it began."], "note_on_the_runs": "A run of rough relaxations has up to four, with the time of all and the steps of the longest.", "run_times": ["rough r²SCAN relaxations of a search, in our DFT code, 57 runs (160 to 161 atoms): 65 to 3,550 s each on 4 vCPUs (AMD EPYC, AMD EPYC 9755, Intel Xeon).", "relaxations with a learned potential, and not DFT, 2 runs (161 atoms): 6 s each on one shared H100.", "r²SCAN relaxation and single point, in our DFT code, 5 runs (160 to 161 atoms): 252 to 906 s each on 8 vCPUs (AMD EPYC, Intel Xeon).", "single points in HSE06, DD-PBE0, HISS, with the search for lower states, in our DFT code, 3 runs (160 to 161 atoms): 42 to 61 s each on one H100.", "HSE06 relaxation and single point, in our DFT code, 3 runs (160 to 161 atoms): 22 to 28 s each on one H100.", "r²SCAN force constants by finite differences, in our DFT code, 3 runs (161 atoms): 210 to 355 s each on 8 vCPUs (AMD EPYC).", "the molecule H₂ in each method, in our DFT code (2 atoms): 97 s on 8 vCPUs (AMD EPYC).", "single points in HSE06, DD-PBE0, HISS, with the search for lower states, in our DFT code (161 atoms): 931 s on 16 vCPUs (Intel Xeon).", "HSE06 relaxation and single point, in our DFT code (161 atoms): 1,147 s on 16 vCPUs (Intel Xeon).", "single points in r²SCAN, HSE06, DD-PBE0, HISS, with the search for lower states, in our DFT code (160 atoms): 129 s on one H100.", "single points in HSE06, with the search for lower states, in our DFT code (160 atoms): 37 s on one H100."]}